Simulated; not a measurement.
{"formula": "MnIr5", "space_group": "P2/m", "property": "surface energy and work function", "of": {"face": "(1 0 0)", "termination": "half a plane of Mn, with Ir at 0.77 Å beneath it as cut"}, "method": {"name": "r²SCAN on a slab", "program": "dft", "known_error": "In our r²SCAN tests on four faces of Fe and Ni, work functions were 0.25 to 1.0 eV too low, and Fe's mean surface energy matched measurement; other magnets' are untested."}, "notes": ["The slab was started in the crystal's magnetic order, and no other was tried at the face.", "The surface stress is rough: in our test on one face of a metal, it went from 0.8 to 1.9 N/m with the mesh and the thickness.", "The moments are sizes, for each element's outermost atoms, however deep those lie. Each is within a sphere whose radius is about 0.4 of its atom's shortest bond, so a change in that bond at the face changes the value by that alone.", "The cut leaves half of one plane on each side, and a face that ends in a whole plane can have very different values.", "The cut breaks 27.7 Ir–Ir (2.71 to 2.73 Å) and 27.7 Mn–Ir (2.69 to 2.71 Å) bonds per nm², for the two new faces together.", "The slab is bare and stoichiometric. A learned potential (PET-OMat) chose its cut and starting positions, from which r²SCAN relaxed it. A reconstruction may have been missed, and no other thickness was tried.", "The values leave out spin–orbit coupling.", "The remaining notes are on the crystal's structure and ground state.", "r²SCAN can give a metal moments that are too large, or that the real one lacks, and can choose the wrong order."], "structure": {"cell": {"a": 4.681, "b": 2.719, "c": 6.628, "beta": 90.3}, "sites": [["Mn", "1a", 0, 0, 0], ["Ir", "1e", 0.5, 0.5, 0], ["Ir", "2m", 0.3358, 0, 0.6697], ["Ir", "2n", 0.1651, 0.5, 0.3309]], "relaxed_in": "r²SCAN", "starting_structure": "a calculated one from the Alexandria database", "slab": {"atoms": 72, "thickness_A": 14.0, "surface_cell": {"a": 5.44, "b": 13.26, "gamma": 90.0}}}, "values": {"surface_energy_J_per_m2": 2.77, "work_function_eV": 4.89, "tensile_surface_stress_averaged_over_directions_N_per_m": 2.8, "outer_atoms_move_out_from_slab_middle_A": {"Mn": -0.11}, "moment_within_spheres_of_topmost_atoms_μB": {"Mn": 4.06}, "their_moment_within_spheres_in_the_crystal_μB": {"Mn": 3.55}}, "ground_state": {"method": "r²SCAN", "program": "dft", "energy_above_hull_meV_per_atom": 18, "magnetic_order": "antiferromagnetic"}, "notes_on_the_results": {"notes": ["Another cut of this face gives 2.78 J/m², as the mean of its two sides."]}, "run_times": {"this_property": ["The learned potential PET-OMat, first guess at the structure, which DFT may not use (12 atoms): 9 s on 4 vCPUs (AMD EPYC).", "The learned potential PET-OMat, screening and relaxations of candidate slabs, 3 runs (at most 96 atoms): from 50 s (1 face) to 2.0 min (13 faces) on 16 vCPUs (Intel Xeon), summing to 3.8 min.", "r²SCAN relaxation in a fixed cell, 5 runs (spin-polarised, cell with vacuum): from 42 s (24 atoms, 49 k-points, 5 steps) to 4.3 min (72 atoms, 21 k-points, 5 steps) on 16 vCPUs, summing to 14 min.", "r²SCAN single point, 10 runs (spin-polarised): from 37 s (12 atoms, 10×10×10 k-mesh) to 4.7 min (72 atoms, 50 k-points, cell with vacuum) on 16 vCPUs, summing to 25 min.", "Together these used 11 vCPU-hours.", "These runs were for 5 cuts of its faces together."]}}